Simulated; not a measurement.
{"formula": "RhPd14Sb", "space_group": "Amm2", "property": "electric field gradients and quadrupole couplings", "method": {"name": "r²SCAN", "program": "our DFT code", "known_error": "In our tests on 74 crystals, none a known magnet or with a U, 83 quadrupole couplings lay typically 10% from the measured ones, but small ones can be far off, and in four salts with nearly degenerate d orbitals Fe's Mössbauer splittings were mostly 1.6 to 3 times too large."}, "notes": ["The gradients are for atoms at rest. Vzz is the tensor's principal value of largest size. A coupling is the size of eQVzz/h, for the isotope's tabulated quadrupole moment Q (Stone, IAEA, INDC(NDS)-0833, 2021). A site's number counts its element's sites in the structure's order.", "Spin–orbit coupling is left out, which can move the gradients at and beside Sb. In our tests it moved some heavy elements' by next to nothing, and Bi's in Bi₂Se₃ by over half.", "The gradients are those of the magnetic state, whose order, uneven filling of the orbitals or slight distortion can give a site a gradient or an asymmetry that the structure's symmetry forbids. Where it makes a site's atoms differ, the largest is given. An NQR line leaves out the hyperfine field of that order, which would split it.", "The remaining notes are on the crystal's structure and ground state.", "The magnetic orders were compared without spin–orbit coupling, which is strong on Rh, and can change which is lowest.", "r²SCAN can give a metal moments that are too large, or that the real one lacks, and can choose the wrong order."], "caution": "Some of these results are doubtful; see the notes after them.", "structure": {"cell": {"a": 9.102, "b": 5.543, "c": 9.629}, "sites": [["Rh", "2a", 0, 0, 0], ["Pd", "2b", 0.5, 0, 0.1674], ["Pd", "2b", 0.5, 0, 0.6676], ["Pd", "4c", 0.2503, 0, 0.8356], ["Pd", "4c", 0.2512, 0, 0.3346], ["Pd", "4d", 0, 0.249, 0.752], ["Pd", "4e", 0.5, 0.2498, 0.9176], ["Pd", "8f", 0.2487, 0.2489, 0.0841], ["Sb", "2a", 0, 0, 0.5001]], "relaxed_in": "r²SCAN", "starting_structure": "a calculated one from the Alexandria database"}, "values": {"sites": {"Rh": {"Vzz_1e21_V_per_m2": 2.06, "asymmetry": 0.46}, "Pd1": {"Vzz_1e21_V_per_m2": 1.37, "asymmetry": 0.58, "isotope": "105Pd", "quadrupole_coupling_size_MHz": 21.9, "highest_NQR_line_MHz": 6.21}, "Pd2": {"Vzz_1e21_V_per_m2": -1.14, "asymmetry": 0.47, "isotope": "105Pd", "quadrupole_coupling_size_MHz": 18.2, "highest_NQR_line_MHz": 5.25}, "Pd3": {"Vzz_1e21_V_per_m2": 1.05, "asymmetry": 0.86, "isotope": "105Pd", "quadrupole_coupling_size_MHz": 16.7, "highest_NQR_line_MHz": 4.53}, "Pd4": {"Vzz_1e21_V_per_m2": 1.39, "asymmetry": 0.52, "isotope": "105Pd", "quadrupole_coupling_size_MHz": 22.2, "highest_NQR_line_MHz": 6.36}, "Pd5": {"Vzz_1e21_V_per_m2": 5.23, "asymmetry": 0.41, "isotope": "105Pd", "quadrupole_coupling_size_MHz": 83.5, "highest_NQR_line_MHz": 24.3}, "Pd6": {"Vzz_1e21_V_per_m2": 1.04, "asymmetry": 0.63, "isotope": "105Pd", "quadrupole_coupling_size_MHz": 16.7, "highest_NQR_line_MHz": 4.68}, "Pd7": {"Vzz_1e21_V_per_m2": 2.17, "asymmetry": 0.69, "isotope": "105Pd", "quadrupole_coupling_size_MHz": 34.7, "highest_NQR_line_MHz": 9.66}, "Sb": {"Vzz_1e21_V_per_m2": 2.85, "asymmetry": 0.97, "isotope": "121Sb", "quadrupole_coupling_size_MHz": 37.4, "highest_NQR_line_MHz": 9.93}}}, "ground_state": {"method": "r²SCAN", "program": "our DFT code", "energy_above_hull_meV_per_atom": 40, "magnetic_order": "ferromagnetic"}, "notes_on_the_results": {"notes": ["By Löwdin's projections, Sb's p orbital along the axis of Vzz holds 1.03 electrons, and the two across it 1.04 each on average. These counts move charge from anions to cations, so they compare only between sites with like neighbours, and to about 0.03 electron. In our tests an imbalance of under 0.2 electron followed the gradient poorly.", "The gradient at Pd1, Pd2, Pd3, Pd4, Pd5, Pd6 and Pd7 is what is left of large parts that cancel. In our repeats of gradients over 0.3 × 10²¹ V/m² that passed our other checks, our DFT code's and VASP's sizes differed by over a quarter at 3 of 36 sites of Pd and 12 of 55 of Pt.", "At Rh, Pd1, Pd2, Pd3, Pd4, Pd5, Pd6 and Pd7, a coarser mesh of k-points may change the gradient by up to a quarter, or by 0.04 × 10²¹ V/m² where it is small.", "Where the asymmetry is near 1, Vzz's sign and axis say little."]}, "run_times": {"this_property": ["Our DFT code, r²SCAN single point with electric field gradients, 2 runs (16 atoms, spin-polarised): 3.2 min (384 k-points) and 3.3 min (768 k-points) on 16 vCPUs (Intel Xeon).", "Our DFT code, r²SCAN single point (16 atoms, 1,008 k-points, spin-polarised): 5.2 min on 16 vCPUs (Intel Xeon).", "Together these used 3.1 vCPU-hours."]}}